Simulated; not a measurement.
{"title": "On BaF₂(111), one Ba atom takes 2 H in exchange for the surface's halide", "sort": "ligand exchange", "process": "A model of a step in thermal atomic layer etching. Materials and reagents are varied systematically, so this pair needn't be a known or workable etch.", "surface": "BaF₂(111). The reacting atom is one of the top Ba atoms, chosen for its low coordination. It starts with 7 F as neighbours, of which no F is terminal.", "notation": "Each energy is that of its equation's right side less the left, so it's negative where energy is released. What isn't in square brackets is a gas.", "series": [{"series": "On fluorides and fluorinated surfaces, a metal atom takes 2 H in exchange for the surface's halide", "what_changes": "the surface", "here": "BaF₂(111)"}, {"series": "On the (111) face of a fluorite difluoride, a metal atom takes 2 H in exchange for the surface's halide", "what_changes": "the compound", "here": "BaF₂"}, {"series": "On BaF₂(111), one Ba atom takes 2 of an anionic ligand in exchange for the surface's halide", "what_changes": "the ligand", "here": "H"}, {"series": "On BaF₂(111), one Ba atom takes one H after another", "what_changes": "their number", "here": 2}, {"series": "On fluorides and fluorinated surfaces, a metal atom takes as many H as its valence", "what_changes": "the surface", "here": "BaF₂(111)"}], "method": {"slab": "The slab was cut from the crystal, at r²SCAN+rVV10's lattice, as a stoichiometric and nonpolar one whose ending the learned potential PET-MAD chose. Both its sides were relaxed in r²SCAN+rVV10 before its lowest atoms were held. For this record DFT relaxed all but the 18 held atoms of the slab's 81 (Ba₂₇F₅₄), in a periodic cell of 13.07 by 13.07 Å at 60° (1.48 nm²) that is 27.5 Å high.", "dft": "Plane-wave PAW DFT in our DFT code, with a cutoff of 570 eV (around which the plane waves fade out), the Γ point alone, Gaussian smearing of 0.02 eV and a dipole correction. Each gas is one molecule in a box, at the same cutoff. Structures were converged on r²SCAN+rVV10's own forces, to 0.03 eV/Å unless a doubt says otherwise, by our optimiser, in which a learned potential only chooses the next point. Each energy is then a single point with a search for lower electronic states, magnetic ones included. The values in HSE06-D3(BJ), rev-vdW-DF2, RPBE and ωB97M-V are such single points on r²SCAN+rVV10's structures, and not those methods' own minima or saddles. RPBE has no dispersion term, so can put a state that dispersion binds, as it does a large adsorbed molecule, far too high.", "search": "Each changed surface was searched with the potential PET-MAD-S 1.6, learned from r²SCAN without spin, with D3(BJ) added, in 144 to 480 relaxations from random starts, short hot dynamics, ligands placed anew and hops of anions. Only forms in which every ligand is whole and bonded to the reacting atom, and no other metal atom has moved by over 1.6 Å, were counted. Those counts include a deeper search, from new starts and with more moves of anions, for the surface with 2 H on its Ba atom and 2 F fewer and the surface without its Ba atom and 2 F. The vacancy was also searched without the limit on moves, which gained 0.1 eV at most. Molecules' shapes and spins were searched with the learned potential OrbMol-v2. DFT relaxed the lowest one or few of each, and its own lowest is given. A lower form may exist.", "crystal": "The bulk crystal is BaF₂ in the space group Fm-3m, relaxed in r²SCAN+rVV10, with a 6×6×6 mesh of k-points."}, "known_errors": ["This sort missed our check against the temperatures at which chlorosilanes and TiCl₄ begin to etch fluoride powders, which tests only an order. Over 17 cases, the energy of an atom's whole removal from one flat face in r²SCAN+rVV10 put 28 of 38 like pairs (74%) in the measured order, where the mark was 75% and chance gives 50%. Those cases rest on seven slabs, and no other ligand or sort of surface was tested.", "A search with twice the effort and another seed led DFT to a form of one of the changed surfaces over 0.1 eV lower in 11 of 46 repeated cases (by up to 1.33 eV). Those repeats were made without any deeper search. On halides, slabs with 1.5 to 2.1 times the atoms changed 12 cases' energies by 0.076 eV on average (2.1% of their mean size), and by at most 0.22. VASP, on the same structures and where it found the same total moments, changed 26 cases' energies by 0.035 eV on average (1.3% of their mean size), and by at most 0.18. A finer k-mesh changed 24 cases' energies by 0.007 eV on average (0.2% of their mean size), and by at most 0.08.", "With two or more ligands on the atom, one search alone can miss a far lower form. ", "Molecules and crystals passed our check of the changes between like cases, against measured or tabulated enthalpies, which include the vibrations that these energies lack. r²SCAN+rVV10's mean errors, with their shares of the enthalpies' mean size, were 0.17 eV (5%) for 19 sublimations of halides, 0.10 eV (9%) for 13 gaseous dimers and adducts, 0.31 eV (33%) for 9 gas reactions that each exchange two to four F for Cl (half of it from InF₃ alone) and 0.33 eV (35%) for 4 reactions that form gaseous acetylacetonates. In the first two groups its values mostly lie above the enthalpies. On r²SCAN+rVV10's structures the four shares were 4, 8, 50 and 52% in HSE06-D3(BJ); 11, 10, 39 and 46% in rev-vdW-DF2; 43, 42, 41 and 53% in RPBE; 4, 5, 35 and 24% in ωB97M-V.", "Energies are electronic ones, extrapolated to no smearing, with no zero-point, thermal or entropy terms and no spin–orbit coupling. They hold for this slab and coverage, and the slab's size wasn't varied for this case.", "These are differences between minima. No barrier was calculated, nor any decomposition of the ligands, and each gas is the one written molecule, though some would condense or form larger ones."], "values": [{"quantity": "energy to take up the last ligand from its acid", "definition": "[the surface with 1 H on its Ba atom and 1 F fewer] + H₂ → [the surface with 2 H on its Ba atom and 2 F fewer] + HF", "eV": {"r²SCAN+rVV10": 2.52, "HSE06-D3(BJ)": 2.3, "rev-vdW-DF2": 2.46, "RPBE": 2.32, "ωB97M-V": 2.4}, "agreement": "The 4 methods with dispersion agree on the sign, and span 0.22 eV, or 9% of r²SCAN+rVV10's value. RPBE, without dispersion, has the same sign as r²SCAN+rVV10."}, {"quantity": "energy for the atom to leave with its ligands", "definition": "[the surface with 2 H on its Ba atom and 2 F fewer] → [the surface without its Ba atom and 2 F] + BaH₂", "eV": {"r²SCAN+rVV10": 5.83, "HSE06-D3(BJ)": 5.81, "rev-vdW-DF2": 5.42, "RPBE": 4.32, "ωB97M-V": 6.06}, "agreement": "The 4 methods with dispersion agree on the sign, and span 0.64 eV, or 11% of r²SCAN+rVV10's value. RPBE, without dispersion, has the same sign as r²SCAN+rVV10."}, {"quantity": "energy for the atom to leave as its plain halide", "definition": "[the starting surface] → [the surface without its Ba atom and 2 F] + BaF₂", "eV": {"r²SCAN+rVV10": 5.99, "HSE06-D3(BJ)": 5.87, "rev-vdW-DF2": 5.5, "RPBE": 4.29, "ωB97M-V": 6.19}, "agreement": "The 4 methods with dispersion agree on the sign, and span 0.69 eV, or 12% of r²SCAN+rVV10's value. RPBE, without dispersion, has the same sign as r²SCAN+rVV10."}, {"quantity": "energy of the whole removal from this site", "definition": "[the starting surface] + 2 H₂ → [the surface without its Ba atom and 2 F] + BaH₂ + 2 HF", "eV": {"r²SCAN+rVV10": 10.86, "HSE06-D3(BJ)": 10.4, "rev-vdW-DF2": 10.33, "RPBE": 8.95, "ωB97M-V": 10.84}, "agreement": "The 4 methods with dispersion agree on the sign, and span 0.53 eV, or 5% of r²SCAN+rVV10's value. RPBE, without dispersion, has the same sign as r²SCAN+rVV10."}, {"quantity": "energy of the whole removal from the bulk crystal", "definition": "[one Ba atom's share of the bulk crystal] + 2 H₂ → BaH₂ + 2 HF", "eV": {"r²SCAN+rVV10": 8.91, "HSE06-D3(BJ)": 8.55, "rev-vdW-DF2": 8.52, "RPBE": 7.44, "ωB97M-V": 8.8}, "agreement": "The 4 methods with dispersion agree on the sign, and span 0.39 eV, or 4% of r²SCAN+rVV10's value. RPBE, without dispersion, has the same sign as r²SCAN+rVV10."}, {"quantity": "energy to take up the last ligand from another reagent", "definition": "[the surface with 1 H on its Ba atom and 1 F fewer] + SiH₄ → [the surface with 2 H on its Ba atom and 2 F fewer] + SiH₃F", "eV": {"r²SCAN+rVV10": 1.37, "HSE06-D3(BJ)": 1.3, "rev-vdW-DF2": 1.36, "RPBE": 1.35, "ωB97M-V": 1.3}, "agreement": "The 4 methods with dispersion agree on the sign, and span 0.07 eV, or 5% of r²SCAN+rVV10's value. RPBE, without dispersion, has the same sign as r²SCAN+rVV10."}, {"quantity": "energy of the whole removal from this site by that reagent", "definition": "[the starting surface] + 2 SiH₄ → [the surface without its Ba atom and 2 F] + BaH₂ + 2 SiH₃F", "eV": {"r²SCAN+rVV10": 8.54, "HSE06-D3(BJ)": 8.4, "rev-vdW-DF2": 8.13, "RPBE": 7.01, "ωB97M-V": 8.64}, "agreement": "The 4 methods with dispersion agree on the sign, and span 0.51 eV, or 6% of r²SCAN+rVV10's value. RPBE, without dispersion, has the same sign as r²SCAN+rVV10."}], "notes": ["In the search for the surface with 2 H on its Ba atom and 2 F fewer, the learned potential met a form 0.99 eV below its own lowest, in which a ligand broke up or bonded to another atom than a metal's, and which DFT didn't calculate. That potential is unreliable where electrons pass to such a metal: it put a hydride on ZrF₄ 2.2 eV lower with its H moved to an F, which in r²SCAN+rVV10 is 2.7 eV higher.", "With 2 H, a form with a ligand on a neighbouring atom may lie lower."], "states": {"about": "All of these are r²SCAN+rVV10's, unless a key names another method. An atom's number is its place in the cell, and a bonded neighbour is any atom within about 1.3 times the sum of the covalent radii. A slab's gap and edges are those of the whole thin slab at its k-points, surface states and underside included, so they aren't the material's own. Where a molecule has no bound empty level, its LUMO is a state of its box. The dipole is the whole cell's, and is positive where its positive end is on top. Numbers differ from state to state. Positions are those of the reacting atom, its ligands and their bonded neighbours, or of the atoms around a vacancy, with the vacuum along +z.", "each": [{"state": "the starting surface", "formula": "Ba₂₇F₅₄", "bonded_neighbours_Å": {"Ba26": "F46 2.64, F64 2.64, F66 2.64, F72 2.64, F37 2.67, F51 2.67, F59 2.68"}, "bonds_that_tie_it_to_the_surface_Å": {"Ba26": [2.64, 2.64, 2.64, 2.64, 2.67, 2.67, 2.68]}, "bader_charges_e": {"Ba26": 1.72}, "gap_eV": {"r²SCAN+rVV10": 6.94, "HSE06-D3(BJ)": 7.97}, "band_edges_from_the_vacuum_eV": {"r²SCAN+rVV10": {"highest_filled": -7.68, "lowest_empty": -0.74}, "HSE06-D3(BJ)": {"highest_filled": -8.71, "lowest_empty": -0.74}}, "dipole_e_Å": 0.0, "positions_Å": "Ba26 4.36 7.55 13.90; F37 2.18 8.80 12.99; F46 4.36 7.55 11.26; F51 6.54 8.80 12.99; F59 4.36 5.03 12.99; F64 4.36 10.06 14.69; F66 2.18 6.29 14.70; F72 6.53 6.29 14.69"}, {"state": "the surface with 1 H on its Ba atom and 1 F fewer", "formula": "Ba₂₇HF₅₃", "other_starts_relaxed_by_dft_lie_higher_by_eV": [0.11], "bonded_neighbours_Å": {"Ba26": "F65 2.63, F71 2.63, F46 2.64, F59 2.66, F37 2.67, F51 2.68, H81 2.73"}, "bonds_that_tie_it_to_the_surface_Å": {"Ba26": [2.63, 2.63, 2.64, 2.66, 2.67, 2.68]}, "ligands'_bonds_to_metal_atoms_Å": ["H: H81–Ba24 2.73, H81–Ba26 2.73, H81–Ba27 2.73"], "rise_from_its_starting_place_Å": 0.0, "bader_charges_e": {"Ba26": 1.68, "H81": -0.76}, "gap_eV": {"r²SCAN+rVV10": 4.08, "HSE06-D3(BJ)": 4.57}, "dipole_e_Å": -0.09}, {"state": "the surface with 2 H on its Ba atom and 2 F fewer", "formula": "Ba₂₇H₂F₅₂", "other_starts_relaxed_by_dft_lie_higher_by_eV": [0.09, 0.09, 0.2], "bonded_neighbours_Å": {"Ba26": "F65 2.61, F46 2.64, F37 2.66, F59 2.66, F51 2.67, H80 2.72, H81 2.72"}, "bonds_that_tie_it_to_the_surface_Å": {"Ba26": [2.61, 2.64, 2.66, 2.66, 2.67]}, "ligands'_bonds_to_metal_atoms_Å": ["H: H80–Ba24 2.71, H80–Ba26 2.72, H80–Ba27 2.72", "H: H81–Ba19 2.71, H81–Ba20 2.72, H81–Ba26 2.72"], "rise_from_its_starting_place_Å": 0.0, "bader_charges_e": {"Ba26": 1.65, "H80": -0.76, "H81": -0.76, "sum over the ligands": -1.52}, "gap_eV": {"r²SCAN+rVV10": 4.04, "HSE06-D3(BJ)": 4.52}, "band_edges_from_the_vacuum_eV": {"r²SCAN+rVV10": {"highest_filled": -4.93, "lowest_empty": -0.89}, "HSE06-D3(BJ)": {"highest_filled": -5.42, "lowest_empty": -0.9}}, "dipole_e_Å": -0.17, "positions_Å": "Ba19 6.53 3.74 13.89; Ba20 8.74 7.56 13.90; Ba24 2.15 11.33 13.89; Ba26 4.33 7.53 13.90; Ba27 6.56 11.33 13.90; F37 2.19 8.82 12.99; F46 4.35 7.54 11.26; F51 6.52 8.79 13.01; F59 4.38 5.03 12.99; F65 2.17 6.28 14.68; H80 4.35 10.07 14.87; H81 6.54 6.28 14.87"}, {"state": "H₂", "formula": "H₂", "bonded_neighbours_Å": {"H1": "H2 0.74"}, "bader_charges_e": {"H1": 0.0, "H2": 0.0}}, {"state": "HF", "formula": "HF", "bonded_neighbours_Å": {"H1": "F2 0.92"}, "bader_charges_e": {"H1": 0.72, "F2": -0.72}}, {"state": "the surface without its Ba atom and 2 F", "formula": "Ba₂₆F₅₂", "other_starts_relaxed_by_dft_lie_higher_by_eV": [0.3, 0.53], "bonded_neighbours_Å": {"F36": "Ba22 2.51, Ba24 2.61, Ba5 2.62", "F50": "Ba20 2.52, Ba26 2.61, Ba12 2.62", "F58": "Ba25 2.57, Ba19 2.57, Ba16 2.67", "F45": "Ba16 2.54, Ba5 2.54, Ba12 2.54", "F62": "Ba24 2.49, Ba26 2.49", "Ba22": "F36 2.51, F52 2.56, F28 2.57, F65 2.59, F43 2.64, F67 2.64", "Ba20": "F50 2.52, F52 2.55, F51 2.57, F64 2.59, F69 2.64, F67 2.64", "Ba25": "F56 2.52, F61 2.56, F58 2.57, F63 2.59, F66 2.63, F43 2.64"}, "gap_eV": {"r²SCAN+rVV10": 5.94, "HSE06-D3(BJ)": 6.9}, "dipole_e_Å": 0.22, "positions_Å": "Ba20 8.79 7.68 13.81; Ba22 13.00 7.68 13.81; Ba25 15.29 3.61 13.82; F36 15.06 8.87 12.99; F45 17.43 7.53 10.93; F50 6.73 8.87 12.99; F58 17.43 4.80 13.03; F62 17.43 10.73 15.13"}, {"state": "BaH₂", "formula": "BaH₂", "bonded_neighbours_Å": {"Ba1": "H2 2.26, H3 2.26"}, "bader_charges_e": {"Ba1": 1.44, "H2": -0.72, "H3": -0.72}, "homo_lumo_gap_eV": {"r²SCAN+rVV10": 3.01, "HSE06-D3(BJ)": 3.15}, "positions_Å": "Ba1 8.26 7.83 8.62; H2 9.03 9.59 7.42; H3 6.98 6.43 7.40"}, {"state": "BaF₂", "formula": "BaF₂", "bonded_neighbours_Å": {"Ba1": "F3 2.21, F2 2.21"}, "bader_charges_e": {"Ba1": 1.63, "F3": -0.81}}, {"state": "SiH₄", "formula": "SiH₄", "bonded_neighbours_Å": {"Si1": "H2 1.48, H4 1.48, H3 1.48, H5 1.48"}, "bader_charges_e": {"Si1": 2.77, "H5": -0.69}}, {"state": "SiH₃F", "formula": "SiH₃F", "bonded_neighbours_Å": {"Si1": "H3 1.48, H2 1.48, H4 1.48, F5 1.60"}, "bader_charges_e": {"Si1": 2.96, "H4": -0.7, "F5": -0.87}}]}, "run_times": ["r²SCAN+rVV10 relaxation in our DFT code, with the learned potential PET-MAD choosing the steps, 13 runs (78 to 81 atoms): 27 to 115 s each on 16 vCPUs (AMD EPYC, Intel Xeon).", "r²SCAN+rVV10 single point in our DFT code, with a search for lower electronic states, 13 runs (78 to 81 atoms): 38 to 93 s each on 16 vCPUs (AMD EPYC, AMD EPYC 9755, Intel Xeon, Intel Xeon 6975P-C).", "search for low forms with the learned potential PET-MAD and D3(BJ), 7 runs (78 to 81 atoms): 687 to 1,721 s each on 16 vCPUs (AMD EPYC, Intel Xeon).", "search for low forms with the learned potential PET-MAD and D3(BJ) (81 atoms): 1,353 s on 32 vCPUs (AMD EPYC).", "rev-vdW-DF2 single point in our DFT code, with a search for lower electronic states, 5 runs (78 to 81 atoms): 28 to 60 s each on 16 vCPUs (AMD EPYC, Intel Xeon 6975P-C).", "RPBE single point in our DFT code, with a search for lower electronic states, 5 runs (78 to 81 atoms): 19 to 47 s each on 16 vCPUs (AMD EPYC, Intel Xeon 6975P-C).", "HSE06-D3(BJ) single point in our DFT code, with a search for lower electronic states, 2 runs (78 to 81 atoms): 11 to 14 s each on one H200.", "ωB97M-V single point in our DFT code, with a search for lower electronic states, 3 runs (78 to 81 atoms): 24 to 29 s each on one H200.", "HSE06-D3(BJ) single point in our DFT code, with a search for lower electronic states, 2 runs (81 atoms): 276 to 317 s each on 16 vCPUs (AMD EPYC 9755).", "ωB97M-V single point in our DFT code, with a search for lower electronic states, 2 runs (81 atoms): 808 to 896 s each on 16 vCPUs (AMD EPYC 9755, Intel Xeon 6975P-C).", "search for a molecule's low forms with the learned potential OrbMol-v2, 6 runs (2 to 5 atoms): 9 to 16 s each on 8 vCPUs (AMD EPYC).", "r²SCAN+rVV10 relaxation of a molecule in our DFT code, with the learned potential OrbMol-v2 choosing the steps, 6 runs (2 to 5 atoms): 10 to 37 s each on 16 vCPUs (AMD EPYC, Intel Xeon).", "r²SCAN+rVV10 single point of a molecule in our DFT code, with a search for lower electronic states, 6 runs (2 to 5 atoms): 32 to 86 s each on 8 vCPUs (AMD EPYC).", "rev-vdW-DF2 single point of a molecule in our DFT code, with a search for lower electronic states, 6 runs (2 to 5 atoms): 16 to 39 s each on 8 vCPUs (AMD EPYC, AMD EPYC 9755).", "RPBE single point of a molecule in our DFT code, with a search for lower electronic states, 6 runs (2 to 5 atoms): 8 to 17 s each on 8 vCPUs (AMD EPYC).", "HSE06-D3(BJ) single point of a molecule in our DFT code, with a search for lower electronic states, 6 runs (2 to 5 atoms): 19 to 57 s each on 8 vCPUs (AMD EPYC, AMD EPYC 9755).", "ωB97M-V single point of a molecule in our DFT code, with a search for lower electronic states, 6 runs (2 to 5 atoms): 58 to 215 s each on 8 vCPUs (AMD EPYC).", "HSE06-D3(BJ) single point in our DFT code, with a search for lower electronic states (78 atoms): 15 s on one H100.", "r²SCAN+rVV10 single point of the bulk crystal in our DFT code, with a search for lower electronic states (3 atoms): 4 s on 16 vCPUs (AMD EPYC).", "rev-vdW-DF2 single point of the bulk crystal in our DFT code, with a search for lower electronic states (3 atoms): 3 s on 16 vCPUs (AMD EPYC).", "RPBE single point of the bulk crystal in our DFT code, with a search for lower electronic states (3 atoms): 4 s on 16 vCPUs (AMD EPYC).", "HSE06-D3(BJ) single point of the bulk crystal in our DFT code, with a search for lower electronic states (3 atoms): 32 s on 16 vCPUs (AMD EPYC).", "ωB97M-V single point of the bulk crystal in our DFT code, with a search for lower electronic states (3 atoms): 19 s on one H200."]}